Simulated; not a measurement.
{"formula": "YPtAl6", "space_group": "P4/mmm", "property": "Bader charges", "method": {"name": "r²SCAN, with Bader's analysis of the density", "program": "our DFT code", "known_error": "In our tests on over 100 crystals, our DFT code's and VASP's mean charges of an element differed by 0.01 e in the median, and by about 0.3 e at most, in perchlorates, where our DFT code's match a calculation with all the electrons."}, "notes": ["A Bader charge is not an oxidation state: in a salt it's usually smaller, and in an alloy it also counts how the atoms share the space.", "Our own script averages the atoms' charges, and gives any maximum of the density on a bond between two like atoms of a non-metal or metalloid to those atoms.", "Electrons between the atoms, as in an electride, count as an atom's unless the density has a maximum there.", "The values leave out spin–orbit coupling."], "caution": "Some of these results are doubtful; see the notes after them.", "values": {"mean_charges_e": {"Y": 1.6, "Pt": -4.32, "Al": null}, "mean_basin_volumes_Å3": {"Y": 17.6, "Pt": 38.4, "Al": 15.1}, "electrons_outside_the_atoms_per_formula_unit": null}, "structure": {"cell": {"a": 4.184, "c": 8.591}, "sites": [["Y", "1a", 0, 0, 0], ["Pt", "1b", 0, 0, 0.5], ["Al", "2h", 0.5, 0.5, 0.1445], ["Al", "4i", 0, 0.5, 0.3331]], "relaxed_in": "r²SCAN", "starting_structure": "a calculated one from the Alexandria database"}, "ground_state": {"method": "r²SCAN", "program": "our DFT code", "energy_above_hull_meV_per_atom": 58, "magnetic_order": "none"}, "notes_on_the_results": {"notes": ["The density has maxima away from the nuclei, whose 0.65 electrons per formula unit belong to no atom.", "Some are so faint that a small change of the density could remove them. Al has +0.56 e with them and about +0.45 without, so its charge is not settled.", "The basins leave out 2% of the cell, where the density is under 0.001 electrons per bohr³ or belongs to no atom."]}, "run_times": {"this_property": ["Our DFT code, r²SCAN single point with Bader charges (8 atoms, 576 k-points): 18 s on 4 vCPUs (AMD EPYC)."]}}